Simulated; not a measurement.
{"formula": "YNi3Ga2", "space_group": "P6/mmm", "property": "electric field gradients and quadrupole couplings", "method": {"name": "r²SCAN", "program": "our DFT code", "known_error": "In our tests on 74 crystals, 83 quadrupole couplings of various elements lay typically 10% from the measured ones, and within 25% four times in five, though small ones can be far off."}, "notes": ["The gradients are for atoms at rest. Vzz is the tensor's principal value of largest size. A coupling is the size of eQVzz/h, for the isotope's tabulated quadrupole moment Q (Stone, IAEA, INDC(NDS)-0833, 2021).", "The gradient at Ni is less sure than the known error says. In our repeats of gradients over 0.3 × 10²¹ V/m² that passed our other checks, our DFT code's and VASP's sizes differed by over a quarter at 17 of 48 sites of Ni and 12 of 44 of Ir, against 4% of all others.", "The remaining notes are on the crystal's structure and ground state.", "A crystal with this formula and space group has been made, but this one began from another, predicted structure, and needn't have the same arrangement of atoms."], "caution": "Some of these results are doubtful; see the notes after them.", "structure": {"cell": {"a": 5.182, "c": 3.773}, "sites": [["Y", "1a", 0, 0, 0], ["Ni", "3g", 0.5, 0, 0.5], ["Ga", "2c", "1/3", "2/3", 0]], "relaxed_in": "r²SCAN", "starting_structure": "a calculated one from the Alexandria database"}, "values": {"sites": {"Y": {"Vzz_1e21_V_per_m2": 1.11, "asymmetry": 0.0}, "Ni": {"Vzz_1e21_V_per_m2": -0.66, "asymmetry": 0.67, "isotope": "61Ni", "quadrupole_coupling_size_MHz": 2.57, "highest_NQR_line_MHz": 1.38}, "Ga": {"Vzz_1e21_V_per_m2": -8.29, "asymmetry": 0.0, "Vzz_axis": "along c", "isotope": "69Ga", "quadrupole_coupling_size_MHz": 34.3, "highest_NQR_line_MHz": 17.1}}}, "ground_state": {"method": "r²SCAN", "program": "our DFT code", "energy_above_hull_meV_per_atom": 9, "magnetic_order": "none"}, "notes_on_the_results": {"notes": ["By Löwdin's projections, Ga's p orbital along the axis of Vzz holds 0.97 electrons, and the two across it 0.83 each on average. These counts move charge from anions to cations, so they compare only between sites with like neighbours, and to about 0.03 electron. In our tests an imbalance of under 0.2 electron followed the gradient poorly.", "At Y and Ni, a coarser mesh of k-points may change the gradient by up to a quarter, or by 0.04 × 10²¹ V/m² where it is small.", "The remaining notes are on the crystal's structure and ground state.", "The crystal lies 9 meV per atom above another structure of this formula, one built by analogy with a form of TbNi₃Ga₂, in space group P-62m."]}, "run_times": {"this_property": ["Our DFT code, r²SCAN single point with electric field gradients, 2 runs (6 atoms): 26 s (2,448 k-points) and 43 s (5,632 k-points) on 4 vCPUs (Intel Xeon).", "Our DFT code, r²SCAN single point (6 atoms, 1,300 k-points): 18 s on 4 vCPUs (Intel Xeon).", "Together these used 5.8 vCPU-minutes."]}}